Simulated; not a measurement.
{"formula": "Na4Er3TmSe8", "space_group": "R-3m", "property": "band gap", "method": {"name": "HSE06, without phonons or spin–orbit coupling", "program": "our DFT code", "known_error": "In our tests on six semiconductors with 4f electrons in the core, HSE06's gap was narrower than the measured one, mostly an edge of absorption, by 0.35 eV on average and by up to 0.6."}, "notes": ["Whether the gap is direct is left open, since the calculated cell is nearly 4 copies of a smaller one, whose bands it folds together.", "Real 4f levels can lie within the gap, and absorb light below it.", "The remaining notes are on the crystal's structure and ground state.", "Er and Tm are calculated as trivalent, with their 4f electrons held in the core, so those moments and levels are left out. Their PAW files are pslibrary's, regenerated with an added f projector that was set by agreement with VASP.", "Tm's empty 4f level may really lie below the conduction band, and narrow the gap."], "values": {"band_gap_eV": 2.67, "gap_type": null, "least_direct_gap_eV": null}, "structure": {"cell": {"a": 8.125, "c": 20.574}, "sites": [["Na", "3a", 0, 0, 0], ["Na", "9e", 0.5, 0, 0], ["Er", "9d", 0.5, 0, 0.5], ["Tm", "3b", 0, 0, 0.5], ["Se", "6c", 0, 0, 0.2436], ["Se", "18h", 0.1662, 0.8338, 0.5768]], "relaxed_in": "r²SCAN+rVV10", "starting_structure": "a calculated one from the Alexandria database"}, "ground_state": {"method": "r²SCAN+rVV10", "program": "our DFT code", "energy_above_hull_meV_per_atom": 0, "band_gap_eV": 2.22, "magnetic_order_without_4f_moments": "none"}, "run_times": {"this_property": ["Our DFT code, HSE06 single point with band energies (16 atoms, 3×3×3 k-mesh, bands at 2 k-points): 1.9 min on 16 vCPUs (Intel Xeon)."]}}